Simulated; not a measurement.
{"series": "A molecule breaks one of a surface atom's bonds (the etchant: HCOOH; the proton's relay: none; the surface: amorphous SiO₂ with 4.1 OH per nm²; the site: 1; the bond: to *O (a back bond); the atom's bonds to the solid: 3)", "what_changes": "the atom's end groups", "about": "These values are gathered from the members' own records, and the series may have further members that aren't given here. A pair of members is compared in the methods that have both. The methods disagree on it if two put it in opposite orders, each by more than any stated margin, and it's otherwise too close to tell if one is within that margin. Signs are counted likewise. A percentage is null where the mean size is within the margin. Agreement between methods doesn't show that they're right.", "quantities": [{"quantity": "the barrier from the lowest earlier minimum on the surface to the saddle, in eV", "methods_and_checks": ["Plane-wave PAW DFT on slabs in VASP 6.6.1, with no zero-point terms. A learned potential proposed the structures, r²SCAN+rVV10 converged them, and any other method is a single point on those. Where 17 saddles from the same search were set against experiments, mostly for small molecules on silicon and metals, r²SCAN+rVV10's energy from the gas was off by 0.38 eV on average (70% of their mean size), and too low in 16. Against seven measured activation energies of eliminations from silanes, halodisilanes and germanes in the gas, r²SCAN+rVV10 with zero-point terms was off by 0.18 eV on average (8%), and missed our mark on the changes between like reactions (0.28 eV off, or about 100% of their mean size). On those molecules ωB97M-V (7%) and CCSD(T) (5%) met our marks. The highest step of one atom's removal didn't predict the measured activation energies of eight whole etches of Si and SiO₂, and missed our mark. Three of those, all by halogens or their atoms, had a stage for which no path to a stable product was found, and the other five were off by 0.8 eV on average (about 80%). These checks, and any counts of repeated searches, are from calculations in our DFT code, another code. The quickest 26 of 28 steps that were searched afresh in both codes had the same sort of outcome, though in one a search found only a part of the path. Their r²SCAN+rVV10 barriers and other energies differed by a mean 0.018 eV (under 2%), and by at most 0.05 eV but for two reaction energies (0.13 and 0.28 eV), whose searches probably found different products. The other 2 weren't compared. RPBE has no dispersion term, so can put a state that dispersion binds, as it does a large adsorbed molecule, far too high. The methods' agreement is therefore also counted without it. A value “on a cluster” is a hybrid's on the slab, corrected to the named method on a cluster that is cut from it, and so isn't independent of that hybrid's."], "members": [{"member": "(OH)", "note": "Its own record lists a doubt. Its saddle is very loose, or another motion's.", "r²SCAN+rVV10": 1.38, "CCSD(T) on a cluster": 1.48, "HSE06-D3(BJ)": 1.5, "rev-vdW-DF2": 1.41, "RPBE": 1.53, "ωB97M-V on a cluster": 1.44}, {"member": "F", "note": "Its own record lists a doubt. It counts from a form of the surface 0.14 eV below the prepared one.", "r²SCAN+rVV10": 1.15, "CCSD(T) on a cluster": 1.36, "HSE06-D3(BJ)": 1.28, "rev-vdW-DF2": 1.12, "RPBE": 1.24, "ωB97M-V on a cluster": 1.27}], "agreement": {"margin": 0.03, "all methods but CCSD(T) on a cluster and RPBE and ωB97M-V on a cluster": {"on_each_member's_sign": {"agree": 2, "disagree": 0}, "on_each_pair's_order": {"agree": 1, "disagree": 0}}, "all methods": {"on_each_member's_sign": {"agree": 2, "disagree": 0}, "on_each_pair's_order": {"agree": 1, "disagree": 0}}, "HSE06-D3(BJ) against r²SCAN+rVV10": {"on_each_member's_sign": {"agree": 2, "disagree": 0}, "on_each_pair's_order": {"agree": 1, "disagree": 0}, "mean_difference": 0.125, "mean_absolute_difference_as_percent_of_the_mean_size": 9.9, "mean_absolute_difference_in_changes_between_members_as_percent_of_their_mean_size": 4.3}, "rev-vdW-DF2 against r²SCAN+rVV10": {"on_each_member's_sign": {"agree": 2, "disagree": 0}, "on_each_pair's_order": {"agree": 1, "disagree": 0}, "mean_difference": 0.0, "mean_absolute_difference_as_percent_of_the_mean_size": 2.4, "mean_absolute_difference_in_changes_between_members_as_percent_of_their_mean_size": 26.1}, "CCSD(T) on a cluster against r²SCAN+rVV10": {"on_each_member's_sign": {"agree": 2, "disagree": 0}, "on_each_pair's_order": {"agree": 1, "disagree": 0}, "mean_difference": 0.155, "mean_absolute_difference_as_percent_of_the_mean_size": 12.3, "mean_absolute_difference_in_changes_between_members_as_percent_of_their_mean_size": 47.8}, "RPBE against r²SCAN+rVV10": {"on_each_member's_sign": {"agree": 2, "disagree": 0}, "on_each_pair's_order": {"agree": 1, "disagree": 0}, "mean_difference": 0.12, "mean_absolute_difference_as_percent_of_the_mean_size": 9.5, "mean_absolute_difference_in_changes_between_members_as_percent_of_their_mean_size": 26.1}, "ωB97M-V on a cluster against r²SCAN+rVV10": {"on_each_member's_sign": {"agree": 2, "disagree": 0}, "on_each_pair's_order": {"agree": 1, "disagree": 0}, "mean_difference": 0.09, "mean_absolute_difference_as_percent_of_the_mean_size": 7.1, "mean_absolute_difference_in_changes_between_members_as_percent_of_their_mean_size": 26.1}}}, {"quantity": "the largest rise on the whole way from the reactants to the products, any desorption included, in eV", "methods_and_checks": ["Plane-wave PAW DFT on slabs in VASP 6.6.1, with no zero-point terms. A learned potential proposed the structures, r²SCAN+rVV10 converged them, and any other method is a single point on those. Where 17 saddles from the same search were set against experiments, mostly for small molecules on silicon and metals, r²SCAN+rVV10's energy from the gas was off by 0.38 eV on average (70% of their mean size), and too low in 16. Against seven measured activation energies of eliminations from silanes, halodisilanes and germanes in the gas, r²SCAN+rVV10 with zero-point terms was off by 0.18 eV on average (8%), and missed our mark on the changes between like reactions (0.28 eV off, or about 100% of their mean size). On those molecules ωB97M-V (7%) and CCSD(T) (5%) met our marks. The highest step of one atom's removal didn't predict the measured activation energies of eight whole etches of Si and SiO₂, and missed our mark. Three of those, all by halogens or their atoms, had a stage for which no path to a stable product was found, and the other five were off by 0.8 eV on average (about 80%). These checks, and any counts of repeated searches, are from calculations in our DFT code, another code. The quickest 26 of 28 steps that were searched afresh in both codes had the same sort of outcome, though in one a search found only a part of the path. Their r²SCAN+rVV10 barriers and other energies differed by a mean 0.018 eV (under 2%), and by at most 0.05 eV but for two reaction energies (0.13 and 0.28 eV), whose searches probably found different products. The other 2 weren't compared. RPBE has no dispersion term, so can put a state that dispersion binds, as it does a large adsorbed molecule, far too high. The methods' agreement is therefore also counted without it. A value “on a cluster” is a hybrid's on the slab, corrected to the named method on a cluster that is cut from it, and so isn't independent of that hybrid's."], "members": [{"member": "(OH)", "note": "Its own record lists a doubt. Its saddle is very loose, or another motion's.", "r²SCAN+rVV10": 1.38, "CCSD(T) on a cluster": 1.48, "HSE06-D3(BJ)": 1.5, "rev-vdW-DF2": 1.41, "RPBE": 1.53, "ωB97M-V on a cluster": 1.44}, {"member": "F", "note": "Its own record lists a doubt. It counts from a form of the surface 0.14 eV below the prepared one.", "r²SCAN+rVV10": 1.15, "CCSD(T) on a cluster": 1.36, "HSE06-D3(BJ)": 1.28, "rev-vdW-DF2": 1.12, "RPBE": 1.24, "ωB97M-V on a cluster": 1.27}], "agreement": {"margin": 0.03, "all methods but CCSD(T) on a cluster and RPBE and ωB97M-V on a cluster": {"on_each_member's_sign": {"agree": 2, "disagree": 0}, "on_each_pair's_order": {"agree": 1, "disagree": 0}}, "all methods": {"on_each_member's_sign": {"agree": 2, "disagree": 0}, "on_each_pair's_order": {"agree": 1, "disagree": 0}}, "HSE06-D3(BJ) against r²SCAN+rVV10": {"on_each_member's_sign": {"agree": 2, "disagree": 0}, "on_each_pair's_order": {"agree": 1, "disagree": 0}, "mean_difference": 0.125, "mean_absolute_difference_as_percent_of_the_mean_size": 9.9, "mean_absolute_difference_in_changes_between_members_as_percent_of_their_mean_size": 4.3}, "rev-vdW-DF2 against r²SCAN+rVV10": {"on_each_member's_sign": {"agree": 2, "disagree": 0}, "on_each_pair's_order": {"agree": 1, "disagree": 0}, "mean_difference": 0.0, "mean_absolute_difference_as_percent_of_the_mean_size": 2.4, "mean_absolute_difference_in_changes_between_members_as_percent_of_their_mean_size": 26.1}, "CCSD(T) on a cluster against r²SCAN+rVV10": {"on_each_member's_sign": {"agree": 2, "disagree": 0}, "on_each_pair's_order": {"agree": 1, "disagree": 0}, "mean_difference": 0.155, "mean_absolute_difference_as_percent_of_the_mean_size": 12.3, "mean_absolute_difference_in_changes_between_members_as_percent_of_their_mean_size": 47.8}, "RPBE against r²SCAN+rVV10": {"on_each_member's_sign": {"agree": 2, "disagree": 0}, "on_each_pair's_order": {"agree": 1, "disagree": 0}, "mean_difference": 0.12, "mean_absolute_difference_as_percent_of_the_mean_size": 9.5, "mean_absolute_difference_in_changes_between_members_as_percent_of_their_mean_size": 26.1}, "ωB97M-V on a cluster against r²SCAN+rVV10": {"on_each_member's_sign": {"agree": 2, "disagree": 0}, "on_each_pair's_order": {"agree": 1, "disagree": 0}, "mean_difference": 0.09, "mean_absolute_difference_as_percent_of_the_mean_size": 7.1, "mean_absolute_difference_in_changes_between_members_as_percent_of_their_mean_size": 26.1}}}, {"quantity": "the saddle's energy from the gas, in eV", "methods_and_checks": ["Plane-wave PAW DFT on slabs in VASP 6.6.1, with no zero-point terms. A learned potential proposed the structures, r²SCAN+rVV10 converged them, and any other method is a single point on those. Where 17 saddles from the same search were set against experiments, mostly for small molecules on silicon and metals, r²SCAN+rVV10's energy from the gas was off by 0.38 eV on average (70% of their mean size), and too low in 16. Against seven measured activation energies of eliminations from silanes, halodisilanes and germanes in the gas, r²SCAN+rVV10 with zero-point terms was off by 0.18 eV on average (8%), and missed our mark on the changes between like reactions (0.28 eV off, or about 100% of their mean size). On those molecules ωB97M-V (7%) and CCSD(T) (5%) met our marks. The highest step of one atom's removal didn't predict the measured activation energies of eight whole etches of Si and SiO₂, and missed our mark. Three of those, all by halogens or their atoms, had a stage for which no path to a stable product was found, and the other five were off by 0.8 eV on average (about 80%). These checks, and any counts of repeated searches, are from calculations in our DFT code, another code. The quickest 26 of 28 steps that were searched afresh in both codes had the same sort of outcome, though in one a search found only a part of the path. Their r²SCAN+rVV10 barriers and other energies differed by a mean 0.018 eV (under 2%), and by at most 0.05 eV but for two reaction energies (0.13 and 0.28 eV), whose searches probably found different products. The other 2 weren't compared. RPBE has no dispersion term, so can put a state that dispersion binds, as it does a large adsorbed molecule, far too high. The methods' agreement is therefore also counted without it. A value “on a cluster” is a hybrid's on the slab, corrected to the named method on a cluster that is cut from it, and so isn't independent of that hybrid's."]}, {"quantity": "the adsorption energy, in eV", "methods_and_checks": ["Plane-wave PAW DFT on slabs in VASP 6.6.1, with no zero-point terms. A learned potential proposed the structures, r²SCAN+rVV10 converged them, and any other method is a single point on those. Where 17 saddles from the same search were set against experiments, mostly for small molecules on silicon and metals, r²SCAN+rVV10's energy from the gas was off by 0.38 eV on average (70% of their mean size), and too low in 16. Against seven measured activation energies of eliminations from silanes, halodisilanes and germanes in the gas, r²SCAN+rVV10 with zero-point terms was off by 0.18 eV on average (8%), and missed our mark on the changes between like reactions (0.28 eV off, or about 100% of their mean size). On those molecules ωB97M-V (7%) and CCSD(T) (5%) met our marks. The highest step of one atom's removal didn't predict the measured activation energies of eight whole etches of Si and SiO₂, and missed our mark. Three of those, all by halogens or their atoms, had a stage for which no path to a stable product was found, and the other five were off by 0.8 eV on average (about 80%). These checks, and any counts of repeated searches, are from calculations in our DFT code, another code. The quickest 26 of 28 steps that were searched afresh in both codes had the same sort of outcome, though in one a search found only a part of the path. Their r²SCAN+rVV10 barriers and other energies differed by a mean 0.018 eV (under 2%), and by at most 0.05 eV but for two reaction energies (0.13 and 0.28 eV), whose searches probably found different products. The other 2 weren't compared. RPBE has no dispersion term, so can put a state that dispersion binds, as it does a large adsorbed molecule, far too high. The methods' agreement is therefore also counted without it. A value “on a cluster” is a hybrid's on the slab, corrected to the named method on a cluster that is cut from it, and so isn't independent of that hybrid's."]}, {"quantity": "the reaction energy, in eV", "methods_and_checks": ["Plane-wave PAW DFT on slabs in VASP 6.6.1, with no zero-point terms. A learned potential proposed the structures, r²SCAN+rVV10 converged them, and any other method is a single point on those. Where 17 saddles from the same search were set against experiments, mostly for small molecules on silicon and metals, r²SCAN+rVV10's energy from the gas was off by 0.38 eV on average (70% of their mean size), and too low in 16. Against seven measured activation energies of eliminations from silanes, halodisilanes and germanes in the gas, r²SCAN+rVV10 with zero-point terms was off by 0.18 eV on average (8%), and missed our mark on the changes between like reactions (0.28 eV off, or about 100% of their mean size). On those molecules ωB97M-V (7%) and CCSD(T) (5%) met our marks. The highest step of one atom's removal didn't predict the measured activation energies of eight whole etches of Si and SiO₂, and missed our mark. Three of those, all by halogens or their atoms, had a stage for which no path to a stable product was found, and the other five were off by 0.8 eV on average (about 80%). These checks, and any counts of repeated searches, are from calculations in our DFT code, another code. The quickest 26 of 28 steps that were searched afresh in both codes had the same sort of outcome, though in one a search found only a part of the path. Their r²SCAN+rVV10 barriers and other energies differed by a mean 0.018 eV (under 2%), and by at most 0.05 eV but for two reaction energies (0.13 and 0.28 eV), whose searches probably found different products. The other 2 weren't compared. RPBE has no dispersion term, so can put a state that dispersion binds, as it does a large adsorbed molecule, far too high. The methods' agreement is therefore also counted without it. A value “on a cluster” is a hybrid's on the slab, corrected to the named method on a cluster that is cut from it, and so isn't independent of that hybrid's."], "members": [{"member": "(OH)", "note": "Its own record lists a doubt. It's to the lowest product found, which is at another bond or site than the path. The path's own is +0.35 eV in r²SCAN+rVV10.", "r²SCAN+rVV10": -1.06, "HSE06-D3(BJ)": -0.98, "rev-vdW-DF2": -0.94, "RPBE": -0.32}, {"member": "F", "note": "Its own record lists a doubt. It's to the lowest product found, which is at another bond or site than the path. The path's own is -0.90 eV in r²SCAN+rVV10, from a higher form of the surface. This value counts from a form of the surface 0.25 eV below the prepared one in r²SCAN+rVV10. ", "r²SCAN+rVV10": -1.03, "HSE06-D3(BJ)": -1.02, "rev-vdW-DF2": -0.96, "RPBE": -0.59}], "agreement": {"margin": 0.03, "all methods but RPBE": {"on_each_member's_sign": {"agree": 2, "disagree": 0}, "on_each_pair's_order": {"agree": 0, "disagree": 0, "too_close_to_tell": 1}}, "all methods": {"on_each_member's_sign": {"agree": 2, "disagree": 0}, "on_each_pair's_order": {"agree": 0, "disagree": 0, "too_close_to_tell": 1}}, "HSE06-D3(BJ) against r²SCAN+rVV10": {"on_each_member's_sign": {"agree": 2, "disagree": 0}, "on_each_pair's_order": {"agree": 0, "disagree": 0, "too_close_to_tell": 1}, "mean_difference": 0.045, "mean_absolute_difference_as_percent_of_the_mean_size": 4.3, "mean_absolute_difference_in_changes_between_members_as_percent_of_their_mean_size": 233.3}, "rev-vdW-DF2 against r²SCAN+rVV10": {"on_each_member's_sign": {"agree": 2, "disagree": 0}, "on_each_pair's_order": {"agree": 0, "disagree": 0, "too_close_to_tell": 1}, "mean_difference": 0.095, "mean_absolute_difference_as_percent_of_the_mean_size": 9.1, "mean_absolute_difference_in_changes_between_members_as_percent_of_their_mean_size": 166.7}, "RPBE against r²SCAN+rVV10": {"on_each_member's_sign": {"agree": 2, "disagree": 0}, "on_each_pair's_order": {"agree": 0, "disagree": 0, "too_close_to_tell": 1}, "mean_difference": 0.59, "mean_absolute_difference_as_percent_of_the_mean_size": 56.5, "mean_absolute_difference_in_changes_between_members_as_percent_of_their_mean_size": 1000.0}}}]}